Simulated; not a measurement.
{"formula": "Sr2IrN2", "space_group": "I4/mmm", "property": "band gap", "method": {"name": "HSE06, without phonons or spin–orbit coupling", "program": "dft", "known_error": "In our tests HSE06 left no gap in two magnets that are measured to have one of about 1 eV or more."}, "notes": ["The calculation keeps the crystal's symmetry, so it could miss a gap that needs orbitals or charges to order, or atoms to pair.", "Spin–orbit coupling, which is left out, can open a gap in a partly filled 4d or 5d shell.", "An atomic sphere holds only a third to three quarters of a 4d or 5d ion's spin."], "caution": "The crystal's structure or ground state is in some doubt; see the notes after the results.", "structure": {"cell": {"a": 3.904, "c": 12.531}, "sites": [["Sr", "4e", 0, 0, 0.3556], ["Ir", "2a", 0, 0, 0], ["N", "4e", 0, 0, 0.1474]], "relaxed_in": "r²SCAN", "starting_structure": "a calculated one, made by putting other elements into a structure from the Materials Project or the Crystallography Open Database and relaxing it with the learned potential PET-OMat"}, "values": {"band_gap_eV": 0.0, "sizes_of_the_largest_moments_within_atomic_spheres_μB": {"Ir": 0.28}}, "ground_state": {"method": "r²SCAN", "program": "dft", "energy_above_hull_meV_per_atom": 0, "band_gap_eV": 0.0, "band_gap_with_spin_orbit_eV": 0.0, "magnetic_order": "antiferromagnetic"}, "notes_on_the_results": {"notes": ["The remaining notes are on the crystal's structure and ground state.", "DFT often gives a metal weak moments that the real one lacks, so this one's may not be real."]}, "run_times": {"this_property": ["HSE06 single point with band energies (10 atoms, 147 k-points, bands at 4 k-points, spin-polarised): 3.3 min on 16 vCPUs (Intel Xeon).", "HSE06 single point with band energies (10 atoms, 147 k-points, bands at 4 k-points, spin-polarised): 4.0 min on 32 vCPUs (AMD EPYC).", "PBEsol+U single point, 2 runs (10 atoms, 16 k-points, spin-polarised): 2 to 3 s each on 4 vCPUs.", "PBEsol+U search for the lowest filling of the orbitals (10 atoms, 16 k-points, spin-polarised, light settings): 36 s on 4 vCPUs (Intel Xeon 6975P-C).", "PBEsol+U single point (10 atoms, 16 k-points, spin-polarised): 5 s on 4 vCPUs (AMD EPYC).", "Together these used 3.1 vCPU-hours."]}}